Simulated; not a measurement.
{"formula": "ZnSnSb2", "space_group": "I-42d", "property": "Pockels effect", "method": {"name": "r²SCAN perturbation theory for χ⁽²⁾, the Raman tensors and the Born charges, and r²SCAN+rVV10 finite displacements for the vibrations at Γ, in a clamped cell at 0 K and at low optical frequency", "program": "The DFT code, with our own scripts for combining those by Veithen, Gonze and Ghosez's formula", "known_error": "The error of these figures isn't known, since our tests against measurement counted no such run."}, "notes": ["The remaining notes are on the crystal's structure and ground state.", "With spin–orbit coupling a gap in r²SCAN+rVV10 is usually too narrow, so it needn't be nearer the real one than the gap without."], "caution": "Some of these results are doubtful; see the notes after them.", "structure": {"cell": {"a": 6.28, "c": 12.601}, "sites": [["Zn", "4a", 0, 0, 0], ["Sn", "4b", 0, 0, 0.5], ["Sb", "8d", 0.2233, 0.25, 0.125]], "relaxed_in": "r²SCAN+rVV10", "starting_structure": "a calculated one from the Materials Project"}, "values": {"largest_r_pm_per_V": null, "largest_n3r_pm_per_V": null, "largest_n3r_over_the_permittivity_along_the_field_pm_per_V": null}, "ground_state": {"method": "r²SCAN+rVV10", "program": "dft", "energy_above_hull_meV_per_atom": 0, "magnetic_order": "none"}, "notes_on_the_results": {"notes": ["This run failed a check, so its figures are only in these notes, as calculated, and aren't given as values. In r²SCAN+rVV10 the gap is only 0.25 eV, which is too small for us to rely on a response of third order. In r²SCAN+rVV10 the least direct gap is only 0.25 eV, which is too small for us to rely on a response of third order. The program's own bound on the numerical error of its third-order response, in r²SCAN, stayed over a quarter of the largest entry on the meshes that were tried. In r²SCAN+rVV10 the least direct gap is only 0.25 eV, which is too small for us to rely on the response to a field.", "The electrons' response keeps r²SCAN's own gap, which is about 0.3 eV on its k-mesh, though a mesh can miss the band edges. The cell is clamped, as above its acoustic resonances, so the part that a piezoelectric strain adds is left out.", "r in pm/V, with its electrons' and its ions' parts in brackets, and x, y and z along a, b and c: r₄₁ = −6.88 (−8.54, +1.66), r₆₃ = −6.54 (−8.23, +1.69), and symmetry gives the rest.", "The largest coefficient for any polarisation of the light and direction of the field is 7.82 pm/V, for light polarised at θ = 53° from z and φ = 45° from x, and a field at θ = 57° from z and φ = 45° from x. The clamped permittivity along that field is 18.5.", "Of that coefficient, taken as positive, the electrons give +9.74 pm/V and the ions −1.93. The ions' largest parts come from the vibrations at 196 cm⁻¹ (−1.17 pm/V, with its kinetic energy 42% on Sb, 42% on Zn and 16% on Sn), 205 cm⁻¹ (−0.33 pm/V, with 57% on Zn and 42% on Sb) and 183 cm⁻¹ (−0.28 pm/V, with 55% on Sb and 45% on Sn).", "The electrons' refractive index n at low frequency is 4.217 for light polarised across c and 4.141 along it. A field E changes the refractive index n by −n³rE/2.", "The product n³r reaches 575 pm/V, for about the same light and field as r.", "The ratio of n³r to the clamped permittivity along the field reaches 31.1 pm/V, for about the same light and field as r.", "The k-points, the basis and the real-space grids leave an error of up to about 58% of the largest entry of χ⁽²⁾ or of the Raman tensors. That is the program's own bound, whose part from the k-points was 2 to 25 times the true error in our tests.", "Spin–orbit coupling, which this response leaves out, closes the crystal's calculated gap, and if it closes the real one these values don't hold.", "The remaining notes are on the crystal's structure and ground state.", "In r²SCAN+rVV10, a gap as narrow as this crystal's is often half the real one, or less."]}, "run_times": {"this_property": ["r²SCAN DFPT Raman tensors and χ⁽²⁾ with their ground state, 2 runs (8 atoms, 1,200-point k-mesh for the field's response in a reduced basis): 2.4 h (4×4×4 k-mesh) and 2.4 h (5×5×5 k-mesh) on 16 vCPUs (AMD EPYC).", "r²SCAN+rVV10 finite-difference Γ-point phonons with their ground state (8 atoms, 147 k-points): 2.4 min on 16 vCPUs (AMD EPYC).", "r²SCAN DFPT permittivity and Born charges with their ground state (8 atoms, 147 k-points, 3,072-point k-mesh for the field's response in a reduced basis): 29 min on 32 vCPUs (AMD EPYC).", "Together these used 92 vCPU-hours."]}}